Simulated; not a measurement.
{"formula": "BeAl2O4", "space_group": "Pnma", "property": "relaxed structure and ground state", "method": {"name": "PBE", "program": "VASP 6.6.1", "in_general": "The crystal is relaxed with density functional theory in VASP, a plane-wave PAW code, using PBE, a GGA functional, with spin. DFT starts from a learned potential's guess (PET-MAD or PET-OMat) where that lies near the starting structure, and from the starting structure too where the guess goes far. A few collinear magnetic orders are tried wherever a moment survives, and the relaxation keeps the starting symmetry unless such an order lowers it. All this is at 0 K, for perfectly ordered crystals, without zero-point energy, spin–orbit coupling, a Hubbard U or long-range dispersion forces. VASP gives the energies, forces and stresses, and our own optimiser moves the atoms and the cell, with the stress corrected for the finite cutoff."}, "structure": {"cell": {"a": 9.502, "b": 5.53, "c": 4.466}, "sites": [["Be", "4c", 0.0924, 0.25, 0.4331], ["Al", "4a", 0, 0, 0], ["Al", "4c", 0.2728, 0.25, 0.9949], ["O", "4c", 0.0905, 0.25, 0.7873], ["O", "4c", 0.4334, 0.25, 0.2408], ["O", "8d", 0.1631, 0.0159, 0.2574]], "relaxed_in": "PBE", "starting_structure": "a measured one from the Crystallography Open Database", "before_relaxation": {"space_group": "Pnma", "cell": {"a": 9.396, "b": 5.471, "c": 4.424}, "sites": [["Be", "4c", 0.0929, 0.25, 0.4333], ["Al", "4a", 0, 0, 0], ["Al", "4c", 0.2731, 0.25, 0.9949], ["O", "4c", 0.0901, 0.25, 0.7874], ["O", "4c", 0.433, 0.25, 0.2422], ["O", "8d", 0.1631, 0.0154, 0.2568]]}}, "values": {"volume_Å3_per_atom": 8.38, "density_g_per_cm3": 3.59, "formation_energy_eV_per_atom": -2.927, "band_gap_eV": 6.1, "least_direct_gap_eV": 6.1, "magnetic_order": "none"}, "measured": ["Measured at 298 K: a = 9.396 Å, b = 5.471 Å and c = 4.424 Å (Hazen and Finger, Physics and Chemistry of Minerals, 1987; COD 9005861). The relaxed volume is 3.2% larger. In the measured cell, the relaxed fractional coordinates put every atom within 0.01 Å of its measured place."], "notes_on_the_results": {"notes": ["Relaxed BeAl₂O₄: space group Pnma, 28 atoms in the primitive cell, 8.38 Å³ per atom, 3.59 g/cm³", "Neighbours: Be has 4 O (1 at 1.58, 2 at 1.66 and 1 at 1.70 Å) [BeO₄ tetrahedron, angles 98 to 119°]. Al1 has 6 O (2 at 1.88, 2 at 1.91 and 2 at 1.93 Å) [AlO₆ octahedron, angles 83 to 97°]. Al2 has 6 O at 1.88 to 2.03 Å [AlO₆ octahedron, angles 79 to 100°]. O1 has 1 Be at 1.58 Å and 3 Al (2 at 1.88 and 1 at 1.96 Å). O2 has 1 Be at 1.70 Å and 3 Al (1 at 1.88 and 2 at 1.91 Å). O3 has 1 Be at 1.66 Å and 3 Al (1 at 1.91, 1 at 1.93 and 1 at 2.03 Å). The shortest Be–Al distance is 2.53 Å, Al–Al 2.76 Å and Be–Be 3.33 Å.", "Formation energy: −2.927 eV per atom, from hcp Be (space group P6_3/mmc), fcc Al (space group Fm-3m) and O₂ molecules.", "Magnetism: no moments survive from a start with parallel spins.", "Band gap (PBE): 6.10 eV, direct, at Γ."]}, "run_times": {"this_calculation": ["VASP, PBE single point, 2 runs (28 atoms): 59 s (80 k-points) and 67 s (24 k-points, spin-polarised, light settings) on 32 vCPUs (AMD EPYC).", "The learned potential PET-OMat, finite-difference Hessian to precondition DFT's relaxation (28 atoms): 14 s on 4 vCPUs (AMD EPYC).", "VASP, PBE relaxation (28 atoms, 24 k-points, 3 steps): 75 s on 32 vCPUs (AMD EPYC).", "VASP, PBE single point with band energies (28 atoms, 48 k-points, bands at 90 k-points): 3.3 min on 32 vCPUs (AMD EPYC).", "Together these used 3.6 vCPU-hours."]}}